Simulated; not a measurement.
{"formula": "BaCo2SbF8", "space_group": "P-1", "property": "Mössbauer parameters", "of": {"nucleus": "121Sb"}, "method": {"name": "r²SCAN", "program": "dft", "known_error": "In our tests its isomer shifts missed 16 measured ones by 0.5 mm/s on average, and its quadrupole couplings missed 83 measured ones of various elements, three of them Sb's, by 10% in the median."}, "notes": ["The parameters are for atoms at rest. Velocities are for the γ ray of 37.13 keV. They are calculated without the U, on the structure and in the magnetic order that r²SCAN+U gave. The coupling is eQVzz, for the ground level's tabulated quadrupole moment Q of −543 mb (Stone, IAEA, INDC(NDS)-0833, 2021).", "The hyperfine field rests on the calculated magnetic order, leaves out its orbital and dipolar parts, and isn't given as a value. At Sb in Pd₂MnSb it was 15% too large (Phys. Rev. C 13, OSTI 7362589).", "The isomer shift is against InSb, from the density at the nucleus by a straight line that is fitted to the measured shifts of 16 sites. In our tests that line put InSb itself at +0.47 mm/s, and not at zero. How well it ranks similar crystals hasn't been tested.", "Spin–orbit coupling is left out, which can move the gradients at and beside Sb. In our tests it moved some heavy elements' by next to nothing, and Bi's in Bi₂Se₃ by over half.", "The gradients are those of the magnetic state, whose order, uneven filling of the orbitals or slight distortion can give a site a gradient or an asymmetry that the structure's symmetry forbids.", "The remaining notes are on the crystal's structure and ground state.", "r²SCAN+U can choose the wrong magnetic order, or give one to a crystal that really has none."], "caution": "The crystal's structure or ground state is in some doubt; see the notes after the results.", "structure": {"cell": {"a": 4.308, "b": 5.279, "c": 8.239, "alpha": 95.67, "beta": 91.18, "gamma": 94.92}, "sites": [["Ba", "1a", 0, 0, 0], ["Co", "2i", 0.4818, 0.534, 0.7033], ["Sb", "1b", 0, 0, 0.5], ["F", "2i", 0.0897, 0.2598, 0.3078], ["F", "2i", 0.134, 0.25, 0.7296], ["F", "2i", 0.4064, 0.7393, 0.4912], ["F", "2i", 0.4575, 0.736, 0.92]], "relaxed_in": "r²SCAN+U (U = 2.3 eV on Co)", "starting_structure": "a calculated one from the Alexandria database"}, "values": {"sites": {"Sb": {"isomer_shift_mm_per_s": -12.6, "quadrupole_coupling_mm_per_s": 2.88, "Vzz_1e21_V_per_m2": -6.57, "asymmetry": 0.48, "Vzz_axis": "at 22° to its shortest bond (to F)", "contact_hyperfine_field_T": null}}}, "ground_state": {"method": "r²SCAN+U", "program": "dft", "energy_above_hull_meV_per_atom": 307, "magnetic_order": "ferromagnetic", "kind_of_order_is_decided_in_this_method": false}, "notes_on_the_results": {"notes": ["At Sb the calculation gives a contact hyperfine field of +3.1 T, counted as positive along the crystal's net spin moment.", "By Löwdin's projections, Sb's valence shell holds 1.93 s and 1.34 p electrons, of which the p orbital along the axis of Vzz holds 0.46 electrons, and the two across it 0.44 each on average. These counts move charge from anions to cations, so they compare only between sites with like neighbours, and to about 0.03 electron. In our tests an imbalance of under 0.2 electron followed the gradient poorly. In a few test crystals an s electron was worth about −19 mm/s of shift, and a p electron +1.", "The remaining notes are on the crystal's structure and ground state.", "Started from a learned potential's guess instead, DFT relaxes the crystal into another form, with space group P-1 and 16.24 Å³ per atom, which is 61 meV per atom lower, and which the energy above the hull doesn't count.", "The magnetic order is undecided, since the lowest states are too close to rank with confidence.", "The electrons with a U may settle in several states, and this is the lowest that a search found in this cell.", "The ground state's Fermi level lies about 0.1 eV above a gap of about 2.0 eV, with 1 electron between them for every 12 atoms.", "The crystal comes out as a metal with its U, which suits insulators: a U favours moments, and an order of charges or orbitals that would open a gap can be missed."]}, "run_times": {"this_property": ["r²SCAN single point (12 atoms, 60 k-points, spin-polarised): 45 s on 4 vCPUs (AMD EPYC).", "r²SCAN single point, 2 runs (12 atoms, 480 k-points, spin-polarised): 93 s to 1.7 min each on 16 vCPUs (AMD EPYC).", "r²SCAN single point with electric field gradients, 2 runs (12 atoms, spin-polarised): 84 s (480 k-points) and 2.9 min (1,080 k-points) on 16 vCPUs (AMD EPYC).", "Together these used 2.1 vCPU-hours."]}}